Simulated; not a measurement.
{"formula": "Li2MnTi2S6", "space_group": "C2/m", "property": "effective masses", "method": {"name": "r²SCAN without spin–orbit coupling or phonons, as the bare bands' conductivity masses, averaged over each edge's carriers at 300 K", "program": "The DFT code and BoltzTraP2 26.3.1", "known_error": "We have no test on magnets, whose masses depend strongly on the functional."}, "notes": ["A carrier's mass is the harmonic mean over directions.", "The distance to the next band is the least at one k-point, among the states within 0.1 eV of the edge.", "A density-of-states mass is that of one band with both spins which would hold as many carriers.", "The moments are held in their order, which a real crystal may have lost at 300 K. Another order, even of nearly the same energy, can halve or double a heavy mass.", "Coordinates of k are in the reciprocal axes of the conventional cell.", "The remaining notes are on the crystal's structure and ground state.", "r²SCAN can choose the wrong magnetic order, or give one to a crystal that really has none."], "caution": "Some of these results are doubtful; see the notes after them.", "structure": {"cell": {"a": 6.075, "b": 10.685, "c": 6.39, "beta": 108.38}, "sites": [["Li", "4g", 0, 0.1639, 0], ["Mn", "2c", 0, 0, 0.5], ["Ti", "4h", 0, 0.3337, 0.5], ["S", "4i", 0.2659, 0, 0.2712], ["S", "8j", 0.2471, 0.1746, 0.7297]], "relaxed_in": "r²SCAN", "starting_structure": "a calculated one from the Alexandria database"}, "values": {"electron_mass_mₑ": 0.88, "electron_masses_by_direction_mₑ": {"along a": 0.66, "along b": 0.79, "normal to the ab plane": 1.6}, "electron_density_of_states_mass_mₑ": 1.5, "effective_density_of_conduction_states_at_300_K_per_cm3": 4.4e+19, "conduction_bottom_at": "zone-boundary point k = (0, 1, 0)", "distance_to_the_next_conduction_band_of_its_spin_eV": 0.11, "distance_to_the_conduction_bottom_of_the_other_spin_eV": 0.14, "hole_mass_mₑ": 0.66, "hole_masses_by_direction_mₑ": {"along b": 0.31, "at 2° from a": 0.81, "at 2° from the normal to the ab plane": 11}, "hole_density_of_states_mass_mₑ": 2.3, "effective_density_of_valence_states_at_300_K_per_cm3": 8.5e+19, "valence_top_at": "zone-boundary point k = (0.5, 0.5, 0)", "distance_to_the_next_valence_band_of_its_spin_eV": 0.35, "distance_to_the_valence_top_of_the_other_spin_eV": 0.69}, "ground_state": {"method": "r²SCAN", "program": "dft", "energy_above_hull_meV_per_atom": 12, "magnetic_order": "ferromagnetic"}, "notes_on_the_results": {"notes": ["HSE06 puts the valence top at zone-boundary point k = (0, 1, 0), so the holes' masses may differ from these.", "The gap of these bands, 0.23 eV, is well under HSE06's, 0.94, but HSE06 can overstate the gaps of such compounds, so either may be the nearer.", "The real crystal may be a metal, without these band edges.", "The remaining notes are on the crystal's structure and ground state.", "Calculated moments can open a gap as narrow as this crystal's in one that is really a metal, as r²SCAN's do in TaSe₂, though a real gap may also be wider."]}, "run_times": {"this_property": ["r²SCAN single point with band energies, 6 runs (11 atoms, 192 k-points, spin-polarised): from 13 s (bands at 1 k-point) to 28 s (bands at 320 k-points) on 16 vCPUs (Intel Xeon), summing to 2.2 min.", "BoltzTraP2, band interpolation and Boltzmann transport (11 atoms, 8 bands, 590 irreducible k-points): 9 s on 4 vCPUs (AMD EPYC).", "Together these used 35 vCPU-minutes."]}}